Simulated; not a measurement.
{"formula": "FePdPtCu", "space_group": "I-4m2", "property": "magnetic moments under pressure", "method": {"name": "r²SCAN, from cells of slightly less and more volume with the shape and atoms relaxed, at 0 K", "program": "dft", "known_error": "In our tests of r²SCAN on three strongly magnetic metals, the net moment's fall with pressure was within 12% of the measured one in two of them, but three times too small in YFe₂, and in 29 crystals whose d ln m/d ln V was 1 or more, another meta-GGA found no magnetic order in half, and typically differed by a factor of two in the rest."}, "notes": ["The values leave out spin–orbit coupling.", "The remaining notes are on the crystal's structure and ground state.", "r²SCAN can give a metal moments that are too large, or that the real one lacks, and can choose the wrong order."], "values": {"log_moment_slope_with_log_volume": 0.17, "hydrostatic_bulk_modulus_GPa": 201}, "structure": {"cell": {"a": 3.956, "c": 6.943}, "sites": [["Fe", "2a", 0, 0, 0], ["Pd", "2c", 0, 0.5, 0.25], ["Pt", "2d", 0, 0.5, 0.75], ["Cu", "2b", 0, 0, 0.5]], "relaxed_in": "r²SCAN", "starting_structure": "a calculated one from the Alexandria database"}, "ground_state": {"method": "r²SCAN", "program": "dft", "energy_above_hull_meV_per_atom": 0, "magnetic_order": "ferromagnetic"}, "notes_on_the_results": {"notes": ["With 2% less and more volume (steps of 0.02 in ln V), and the shape and atoms relaxed, in the same magnetic order, the pressure changes by +4.22 and −3.81 GPa, which is a bulk modulus of 201 GPa. Each 1% of volume changes a by 0.33% and c by 0.34%.", "The integral of the spin density's size, which is 1.11 μB per atom, changes by −0.34% when squeezed and by +0.33% when stretched, so d ln m/d ln V is 0.17. The net moment changes by −0.007 and +0.007 μB per formula unit.", "The remaining notes are on the crystal's structure and ground state.", "The crystal's relaxation began in space group F-43m with 4 atoms in the primitive cell, and didn't keep that symmetry."]}, "run_times": {"this_property": ["r²SCAN relaxation in a fixed cell, 7 runs (8 atoms, 810 k-points, spin-polarised, 1 step): 22 to 34 s each on 16 vCPUs, summing to 3.1 min."]}}